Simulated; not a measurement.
{"formula": "La2GaAlO6", "space_group": "C2/m", "property": "infrared spectrum", "method": {"name": "r²SCAN, from the harmonic vibrations at Γ and the Born charges", "program": "dft", "known_error": "In our tests of r²SCAN on 200 measured infrared and Raman lines of 41 crystals, half of the frequencies were within 1.6% and nine in ten within 7%, soft ones worst, but no intensity was compared with a measurement."}, "notes": ["By symmetry, the optical modes are 7Ag + 5Bg, seen in Raman spectra alone; and 6Au + 9Bu, seen in infrared spectra alone.", "Only a few kinds of bond are examined in naming a mode's motion, so it may also stretch others.", "The lines are at their harmonic, transverse frequencies. Stability away from Γ wasn't calculated. Intensities are areas, averaged over directions and for a mole of the formula as it's written. A relative one has the largest as 100, and is null where symmetry forbids the line. Brackets give the direction of the field that is absorbed. Only the main shares of the kinetic energy are given.", "The remaining notes are on the crystal's structure and ground state.", "The gap in r²SCAN is typically 20 to 30% too narrow, by our tests."], "caution": "Some of these results are doubtful; see the notes after them.", "structure": {"cell": {"a": 9.402, "b": 5.424, "c": 5.46, "beta": 125.44}, "sites": [["La", "4i", 0.2499, 0, 0.747], ["Ga", "2a", 0, 0, 0], ["Al", "2d", 0, 0.5, 0.5], ["O", "4i", 0.2546, 0, 0.1967], ["O", "8j", 0.0304, 0.2542, 0.2853]], "relaxed_in": "r²SCAN", "starting_structure": "a calculated one from the Alexandria database"}, "values": {"infrared_active_lines": 15, "strongest_line_cm-1": 298, "its_intensity_km_per_mol": 1370, "total_intensity_km_per_mol": 9108, "highest_polar_longitudinal_frequency_cm-1": 705, "lines": [{"frequency_cm-1": 39, "symmetry": "Bg", "relative_intensity": null, "raman_active": true, "kinetic_energy": "O 100%"}, {"frequency_cm-1": 75, "symmetry": "Bg", "relative_intensity": null, "raman_active": true, "kinetic_energy": "O 94%"}, {"frequency_cm-1": 140, "symmetry": "Bg", "relative_intensity": null, "raman_active": true, "kinetic_energy": "La 93%"}, {"frequency_cm-1": 141, "symmetry": "Ag", "relative_intensity": null, "raman_active": true, "kinetic_energy": "La 100%"}, {"frequency_cm-1": 151, "symmetry": "Ag", "relative_intensity": null, "raman_active": true, "kinetic_energy": "La 95%"}, {"frequency_cm-1": 151, "symmetry": "Au (∥ b)", "relative_intensity": 70, "raman_active": false, "kinetic_energy": "O 41%, La 40%, Ga 15%"}, {"frequency_cm-1": 165, "symmetry": "Bu (⊥ b)", "relative_intensity": 58, "raman_active": false, "kinetic_energy": "La 40%, O 35%, Ga 20%"}, {"frequency_cm-1": 179, "symmetry": "Bu (⊥ b)", "relative_intensity": 57, "raman_active": false, "kinetic_energy": "La 40%, O 31%, Ga 23%"}, {"frequency_cm-1": 230, "symmetry": "Ag", "relative_intensity": null, "raman_active": true, "kinetic_energy": "O 95%"}, {"frequency_cm-1": 269, "symmetry": "Au (∥ b)", "relative_intensity": 4, "raman_active": false, "kinetic_energy": "O 90%"}, {"frequency_cm-1": 290, "symmetry": "Au (∥ b)", "relative_intensity": 74, "raman_active": false, "kinetic_energy": "Ga 53%, O 47%"}, {"frequency_cm-1": 291, "symmetry": "Bu (⊥ b)", "relative_intensity": 90, "raman_active": false, "kinetic_energy": "Ga 60%, O 39%"}, {"frequency_cm-1": 298, "symmetry": "Bu (⊥ b)", "relative_intensity": 100, "raman_active": false, "kinetic_energy": "Ga 55%, O 44%"}, {"frequency_cm-1": 303, "symmetry": "Au (∥ b)", "relative_intensity": 6, "raman_active": false, "kinetic_energy": "O 97%"}, {"frequency_cm-1": 367, "symmetry": "Bu (⊥ b)", "relative_intensity": 8, "raman_active": false, "kinetic_energy": "O 96%"}, {"frequency_cm-1": 432, "symmetry": "Bg", "relative_intensity": null, "raman_active": true, "kinetic_energy": "O 99%"}, {"frequency_cm-1": 437, "symmetry": "Ag", "relative_intensity": null, "raman_active": true, "kinetic_energy": "O 100%", "motion": "stretches Ga–O and Al–O"}, {"frequency_cm-1": 440, "symmetry": "Bg", "relative_intensity": null, "raman_active": true, "kinetic_energy": "O 100%", "motion": "stretches Ga–O and Al–O"}, {"frequency_cm-1": 443, "symmetry": "Bu (⊥ b)", "relative_intensity": 46, "raman_active": false, "kinetic_energy": "Al 84%", "motion": "stretches Al–O"}, {"frequency_cm-1": 448, "symmetry": "Au (∥ b)", "relative_intensity": 38, "raman_active": false, "kinetic_energy": "Al 83%"}, {"frequency_cm-1": 449, "symmetry": "Bu (⊥ b)", "relative_intensity": 52, "raman_active": false, "kinetic_energy": "Al 83%", "motion": "stretches Al–O"}, {"frequency_cm-1": 449, "symmetry": "Ag", "relative_intensity": null, "raman_active": true, "kinetic_energy": "O 100%"}, {"frequency_cm-1": 465, "symmetry": "Ag", "relative_intensity": null, "raman_active": true, "kinetic_energy": "O 100%"}, {"frequency_cm-1": 607, "symmetry": "Au (∥ b)", "relative_intensity": 25, "raman_active": false, "kinetic_energy": "O 93%", "motion": "stretches Al–O and Ga–O"}, {"frequency_cm-1": 613, "symmetry": "Bu (⊥ b)", "relative_intensity": 21, "raman_active": false, "kinetic_energy": "O 94%", "motion": "stretches Al–O and Ga–O"}, {"frequency_cm-1": 634, "symmetry": "Bu (⊥ b)", "relative_intensity": 17, "raman_active": false, "kinetic_energy": "O 95%", "motion": "stretches Al–O and Ga–O"}, {"frequency_cm-1": 745, "symmetry": "Ag", "relative_intensity": null, "raman_active": true, "kinetic_energy": "O 100%", "motion": "stretches Ga–O and Al–O"}]}, "ground_state": {"method": "r²SCAN", "program": "dft", "energy_above_hull_meV_per_atom": 4, "magnetic_order": "none"}, "notes_on_the_results": {"notes": ["The second strongest line, at 291 cm⁻¹, is 90% as strong as the strongest, so a small error could make them change places.", "The Born charges, as means over directions and each element's atoms, are 4.35 for La, 3.16 for Ga, 3.11 for Al and −2.49 for O.", "The remaining notes are on the crystal's structure and ground state.", "The crystal's relaxation began in space group P2_1/c with 20 atoms in the primitive cell, and ended within 0.03 Å of the higher symmetry of space group C2/m."]}, "run_times": {"this_property": ["r²SCAN DFPT Γ-point phonons, permittivity and Born charges with their ground state (10 atoms, 72 k-points, further k-points of its own for the field's response): 16 s on 16 vCPUs (AMD EPYC)."]}}